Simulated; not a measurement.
{"formula": "LaNbO4", "space_group": "C2/c", "property": "point defect", "of": {"defect": "N on O's site", "site": ["O", "8f", 0.2386, 0.4665, 0.179]}, "method": {"name": "r²SCAN supercell at one k-point, searched from several starting structures in PBEsol, relaxed in VASP, given its energies by single points in our DFT code, corrected for its size, and set against HSE06's band edges", "program": "VASP 6.6.1 for the supercells' structures, with our DFT code for their energies, our DFT code for the band edges and the permittivity, and pydefect 0.10.1 for the correction", "known_error": "Twenty-four acceptors' levels were 0.26 eV from measured ones on average, and mostly too deep; formation energies were 0.5 eV off for Schottky and Frenkel pairs, nearly all in halides, and a like calculation of neutral oxygen vacancies was 0.8 eV off. All those tests but the oxygen vacancies' had VASP's energies for the supercells, and not our DFT code's. The cells weren't relaxed again in our DFT code, which would usually change the energies only slightly. A capture's relaxation and emission peak are more sensitive to that."}, "notes": ["Its structure at a charge of +1 isn't described here, and may differ by bonds that are broken or made. No charge more positive than +3 was calculated, though it may reach one, so a level may be missing, and the formation energy too high. Only the nearest neighbours are listed, so longer bonds may be left out. In such a compound of Nb, HSE06's gap may be too wide as well as too narrow, and the levels' depths err with it. The edges' error also passes into the formation energies of charged states, and of those with a shallow or localised carrier.", "The remaining notes are on the crystal's structure and ground state.", "In a wide-gap oxide of Ti, V, Nb, Ta, Mo or W, the gap in r²SCAN is typically 0 to 15% below the measured edge of absorption, by our tests."], "caution": "Some of these results are doubtful; see the notes after them.", "values": {"host_band_gap_eV": 5.37, "stable_charges": null, "transition_levels": [{"charges": "+3/+2", "above_valence_band_eV": null, "below_conduction_band_eV": null}, {"charges": "+2/+1", "above_valence_band_eV": null, "below_conduction_band_eV": null}, {"charges": "+1/-1", "above_valence_band_eV": null, "below_conduction_band_eV": null}], "formation_energy_with_fermi_level_at_valence_band_top_eV": {"+3": null, "+2": null, "+1": null, "0": 2.58, "-1": 4.54}, "formation_energy_with_fermi_level_in_mid_gap_eV": 1.85, "growth_for_these_energies": {"favours_the_defect": "most", "chemical_potentials_from_elements_at_0_K_eV": {"N": -1.03, "O": -3.8}, "in_equilibrium_with": ["N₂ gas at 1000 K and 1 bar", "solid La₃NbO₇ from the Materials Project", "solid NbN from the Materials Project"]}, "unpaired_electrons": {"+3": null, "+2": null, "+1": 0, "-1": 0}, "capture_of_a_carrier": {"charge_before": 0, "captures": "electron", "zero_phonon_line_eV": 3.41, "relaxation_energy_eV": 1.1, "mean_phonon_energy_meV": 56, "huang_rhys_factor": null, "classical_barrier_to_nonradiative_capture_eV": null, "emission_peak_if_radiative_eV": 2.31, "emission_width_at_300_K_eV": 0.66}}, "structure": {"cell": {"a": 7.401, "b": 11.563, "c": 5.241, "beta": 131.53}, "sites": [["La", "4e", 0, 0.1287, 0.25], ["Nb", "4e", 0, 0.6069, 0.25], ["O", "8f", 0.1497, 0.2949, 0.6602], ["O", "8f", 0.2386, 0.4665, 0.179]], "relaxed_in": "r²SCAN", "starting_structure": "a measured one from the Crystallography Open Database"}, "ground_state": {"method": "r²SCAN", "program": "our DFT code", "energy_above_hull_meV_per_atom": 0, "magnetic_order": "none"}, "notes_on_the_results": {"notes": ["Charges from +3 to −1 were calculated, in a supercell of 60 atoms whose images lie 10.3 Å apart. There, at one mean-value k-point, away from Γ, VASP relaxed 15 defect structures with PBEsol, and then, with r²SCAN, the best at each charge that the defect held. A relaxation stops, often at its first step in the second functional, once it is predicted to gain under 4 meV more in the first or 8 meV in the second, and that gain is counted. One that runs out of steps may have up to 50 meV left. The size correction (after Kumagai and Oba) uses a static permittivity of 14 to 41 by axis. Of two sites it is on the one that is lowest at a charge of −1, by 0.18 eV in PBEsol. Its other charges were started only there, and on another site its levels may differ.", "Aligned by the mean electrostatic potential, HSE06's valence-band top lies 0.69 eV below r²SCAN's, and its conduction-band bottom 0.39 eV above r²SCAN's, whose gap is 4.29 eV with the supercell's settings. Unless it is said below, a deep level stays put while those edges move, so its depth changes by that edge's shift.", "The formation energies and levels are from single points in our DFT code with r²SCAN, at the same k-point, on the structures that VASP relaxed: the perfect cell's and the defect's at charges of +3, +2, +1, 0 and −1. The elements' energies are our DFT code's too, as the chemical potentials are. The structures, the spins, the orbitals that decide which states count and the relaxation that follows a capture are VASP's. So are r²SCAN's own gap and band edges above, and the energy by which the perfect crystal traps a carrier, which therefore compares only roughly with the energies here.", "At a charge of −1, it has 2 Nb at 1.91 to 2.31 Å and 2 La at 2.49 to 2.52 Å, where O had 1 Nb at 1.91 Å and 2 La at 2.50 to 2.54 Å. At a charge of +2, with one unpaired electron and 63% of the atoms' spin on one N, it has 1 O at 1.37 Å and 1 La at 2.60 Å, where O had 1 Nb at 1.91 Å and 2 La at 2.50 to 2.54 Å (of which 1 La is now 3.51 Å away and 1 Nb is now 2.13 Å away), and lies 1.2 Å off the site, and one Nb atom has moved 0.7 Å away from the defect's site. At a charge of +3, it has 1 O at 1.26 Å and 1 La at 2.72 Å, where O had 1 Nb at 1.91 Å and 2 La at 2.50 to 2.54 Å (of which 1 La is now 3.62 Å away and 1 Nb is now 2.21 Å away), and lies 1.3 Å off the site, and one Nb atom has moved 0.8 Å away from the defect's site.", "At a charge of 0 the defect can capture an electron from the conduction-band bottom, which frees 3.41 eV. The atoms then move, by 3.2 amu^½ Å in mass-weighted distance, and give 1.10 eV to phonons, so the emission peaks at 2.31 eV. Of that relaxation, 0.36 eV is the correction for the cell's size, mostly for the ions' polarisation beyond it. The motion and its forces are only those within the cell. By the forces that set off that motion, the phonons' mean energy is 56 meV. That makes the band 0.58 eV wide at half its height in the cold, and 0.66 eV at 300 K. The classical barrier to capture and the Huang–Rhys factor are too sensitive to the small forces that were left on the initial structure to be given. Any error in HSE06's gap passes into these energies. This capture is at the level (0/−1), 1.96 eV above the valence-band top and 3.41 eV below the conduction-band bottom. That isn't among the levels above, since the state at a charge of 0 misses being stable by 0.06 eV where it comes nearest. In that state, with one unpaired electron and 64% of the atoms' spin on one N, it has 2 Nb at 1.99 to 2.47 Å and 2 La at 2.59 Å, where O had 2 Nb at 1.91 to 2.60 Å and 2 La at 2.50 to 2.54 Å. Stiff modes rule the phonons' mean energy, so a Huang–Rhys factor made from it would be a lower bound. The electron is taken from its band's edge, though by this method it first traps itself in this crystal, by 0.70 eV, which would lower the zero-phonon line by as much. In our tests in GaN, this method's emission peaks were 0.15 to 0.9 eV too low.", "The closed shell at a charge of +1 came out unstable beside a stable open one, from whose structure it wasn't started. So a lower form or spin of it may have been missed, and its energy and levels aren't settled.", "These numbers aren't settled, and are only for information. With the Fermi level at the valence-band top, the formation energy came out at 0.66 eV at a charge of +1.", "N₂ and O₂ are taken as no richer than at 1000 K and 1 bar, and all else is at 0 K. With the Fermi level near enough to the valence-band top, or less than 0.83 eV below the conduction-band bottom, its energy is below zero, so it would form until it had pushed the Fermi level back.", "With two or more holes, this defect may have a lower structure than the search found, since the atoms around it can then bond or move in more ways than were tried. So the values that this is likeliest to change aren't given, and the others are for the structures that were found."]}, "run_times": {"this_property": ["Our DFT code, r²SCAN single point, 7 runs: from 9 s (12 atoms, 60 k-points) to 41 s (60 atoms, 1 k-point) on 4 vCPUs, summing to 2.9 min.", "Our DFT code, HSE06 single point with band energies (12 atoms, 32 k-points, bands at 6 k-points): 83 s on 16 vCPUs (AMD EPYC).", "Our DFT code, r²SCAN single point with band energies (12 atoms, 128 k-points, bands at 4 k-points): 12 s on 4 vCPUs (AMD EPYC).", "Our DFT code, r²SCAN DFPT Γ-point phonons, permittivity and Born charges with their ground state (12 atoms, 60 k-points, further k-points of its own for the field's response): 13 s on 16 vCPUs (AMD EPYC).", "Our DFT code, r²SCAN DFPT Γ-point phonons with their ground state (12 atoms, 224 k-points): 48 s on 16 vCPUs (Intel Xeon).", "pydefect, finite-size charge corrections, 18 runs: 2 to 3 s each on 4 vCPUs, summing to 41 s.", "Its runs, timed or not, include those on the perfect crystal, and any on an element, but not those behind its hull of competing phases."]}}